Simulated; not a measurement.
{"property": "formation energy and charge levels of a defect in a 2D semiconductor or insulator", "host": "monolayer GaS (GaSe type)", "formula": "GaS", "defect": "an interstitial of Fe inside the layer", "symbol": "Fe_i", "series": ["Interstitials in monolayer GaS, with what is put in changing", "Monolayers with Fe as an interstitial, with the host changing"], "method": "Plane-wave PAW DFT in our DFT code, on a free-standing monolayer that repeats only in its plane, with no symmetry and no vibrations. r²SCAN+rVV10 made 116 rough relaxations in a cell of 48 sites at one k-point, from different sites, remade bonds, random moves and net spins, and from the lowest neutral shapes among 120 relaxations in a learned potential. The search had no starts from the learned potential PET-MAD. In 3,051 other cases its starts gave a neutral form over 0.1 eV (4% of a typical gap) below the other first starts' in 1.0%, and such a form of another defect in 2.4%. That test covered only neutral states. r²SCAN+rVV10 relaxed the lowest few at each charge in the main cell of 144 sites at Γ, and HSE06, which has no dispersion here, relaxed the lowest few of those, and each charge's shape at the next. r²SCAN+rVV10 also tried HSE06's lowest. rev-vdW-DF2 relaxed only r²SCAN+rVV10's lowest, or failing that HSE06's. Each of these three functionals has its own lattice, which is held. Forces were brought under 0.025 eV/Å. The charges from −2 to +2 were tried. The screened hybrid is a single point on HSE06's structure. It is r²SCAN with a share of exact exchange that follows the sheet's calculated screening, from 15% at short range to 100% at long range. Spin–orbit coupling is only in the values that name it, which are single points with any moment along the normal. Each listed charge's lowest state in the main cell was tested by our DFT code's search for lower electronic states. A charged cell is corrected to a lone defect by our own form of the dielectric-slab correction (after Komsa and others, Phys. Rev. X 4, 031044), with r²SCAN+rVV10's static polarisabilities and the far atoms' potentials.", "lab_check_and_known_error": "This kind missed its lab check for levels, sites and ionisation energies, and passed it for the type of doping. The levels were measured by tunnelling in Mo and W dichalcogenides on substrates, while these sheets are free, and are themselves uncertain by 0.1 to 0.35 eV. With spin–orbit shifts added, HSE06's one-electron levels missed 21 measured depths by 0.30 eV on average (14% of the gap, against a mark of 10%), mostly by being shallower, and ordered 87% of clearly different pairs rightly. Its charge transition levels missed 12 by 0.29 eV (15%), the screened hybrid's by 0.27 (14%), and both ordered only 55% rightly. HSE06 had the measured type of doping in 24 of 26 cases, and the site, shape or spin in 10 of 14, some of them measured on thicker crystals, and two hosts' ionisation energies missed by 3% on average. Before doubtful measurements were set aside those were 25 of 29, 10 of 15 and, for three hosts, 6%. No formation energy was checked against a measurement. In r²SCAN+rVV10, and mostly in Mo and W dichalcogenides, a cell about twice as large moved formation energies and levels by 0.02 eV on average (under 1% of the mean energy or gap), though a shallow carrier's can move by 0.2. In that functional VASP repeated 49 formation energies to 0.02 eV on average (0.7% of their mean size), and 99 levels to under 0.01 eV (0.3% of the gap). In 59 cases from across this kind, a search with three times the starts found an HSE06 state that was over 0.1 eV lower (4% of a typical gap) at 10 of 195 charges, by up to 0.85 eV, though at none in a Mo or W dichalcogenide.", "definitions": "A defect counts as named while its guests stay near their sites and no other atom leaves its own by most of a bond. Other defects of the same atoms, such as swaps, weren't searched in full. Charge transition levels are thermodynamic, between the lowest shapes and spins found at each charge, and include the weakly screened energy of charging a sheet in vacuum. Of the band gaps, only the screened hybrid's and G₀W₀'s have that energy too, so a level just beyond another method's edge (a negative depth) can be inside a free sheet's gap. The screened hybrid's depths can be a few tenths of an eV too large, as its gap is mostly wider than G₀W₀'s and lacks spin–orbit coupling. A substrate or a dielectric would narrow the gap, and make donors and acceptors shallower. A carrier spreads over the cell if its mean weight on the outer half of the atoms is over 60% of that on all. A charge that is only such a carrier isn't counted, and a method that doesn't hold a charge has no value for its levels. A defect that is positive at mid-gap acts as a donor, and one that is negative as an acceptor, while a neutral one may still be a deep trap. There two charges are given where a level lies within 0.1 eV, and a neutral defect's spread carrier counts as given up. The screening length is 2π times the in-plane polarisability. One-electron levels are Kohn–Sham eigenvalues above that method's valence band, aligned by the far atoms with no charge correction. They're among the ten bands on either side of the last filled one, less those that spread over the cell. Without spin or spin–orbit coupling each holds two electrons. HSE06's solid reservoirs have r²SCAN+rVV10's cells, which are scaled to its own minimum unless they hold layers, chains or molecules. In a limit that is rich in one of the host's elements, the monolayer sets the other's, and no further compound is considered. A method in which the monolayer is unstable against its elements has no such limits. Heights count from the bent sheet, and nearest atoms are in Å from the defect's middle, with z along the normal. Moments are Hirshfeld's. A small v is a vacancy.", "notes": ["The functionals differ over magnetic metals, and HSE06 suits them least, so formation energies from metallic Fe are less sure, though the levels don't rest on that. In HSE06, r²SCAN+rVV10 and rev-vdW-DF2 that metal has 2.9, 2.6 and 2.1 μB, and a cohesion of 3.3, 4.9 and 5.0 eV an atom.", "Fe_i(+2) is counted, in r²SCAN+rVV10 and the runs that start from it, with a net spin of 2 μB.", "Fe_i(-1) has opposed moments in HSE06, which favours them, so it may be a broken-symmetry stand-in for the true spin state. Its largest moment is 1.7 μB there, and 1.4 in r²SCAN+rVV10.", "At the charge -2, HSE06 didn't hold a further electron at the defect.", "In the screened hybrid the charge +2 isn't listed as stable, since it's the lowest only at Fermi levels where the perfect sheet itself traps carriers, or within 0.05 eV of those."], "host_values": {"lattice_constants_Å": {"HSE06": [3.598], "r²SCAN+rVV10": [3.577], "rev-vdW-DF2": [3.61]}, "bonds_in_HSE06_Å": {"Ga–S": [2.33], "Ga–Ga": [2.46]}, "band_gap_eV": {"HSE06": 3.24, "screened hybrid": 4.29, "r²SCAN+rVV10": 2.81, "rev-vdW-DF2": 2.43, "r²SCAN+rVV10 with spin–orbit coupling": 2.8, "G₀W₀ from r²SCAN, on HSE06's structure": 4.25}, "valence_band_from_the_vacuum_eV": {"HSE06": -6.78, "screened hybrid": -7.34, "r²SCAN+rVV10": -6.49, "rev-vdW-DF2": -6.45, "r²SCAN+rVV10 with spin–orbit coupling": -6.49}, "static_screening_length_in_r²SCAN+rVV10_Å": 32.8, "carriers_trapped_by_the_perfect_sheet": {"about": "In the same cells and methods, the sheet with no defect was searched for a pair of holes or of electrons that traps itself, from joined atoms and broken bonds, and in HSE06 for a single carrier, from a few distortions. A positive depth means that they are lower trapped than in the band, and a negative one that the state is metastable. No barrier to trapping was calculated, and none of this was checked against a measurement.", "states": [{"carriers": "two electrons", "structure_in_HSE06": "Of the host's atoms, these have drawn together: Ga–Ga from 4.36 to 2.71 Å. Of the host's atoms, these have drawn apart: Ga–S from 2.33 to 3.26 Å and Ga–S from 2.33 to 3.27 Å.", "transition": "(0/-2)", "below_the_conduction_band_eV": {"HSE06": -0.64, "screened hybrid": -0.13, "r²SCAN+rVV10": -0.77}}, {"carriers": "a hole", "structure_in_HSE06": "No bond is made or broken. The largest moment is 0.12 μB, on Ga.", "transition": "(+1/0)", "above_the_valence_band_eV": {"HSE06": -0.27, "screened hybrid": 0.25}}, {"carriers": "two holes", "structure_in_HSE06": "Of the host's atoms, these have drawn apart: Ga–Ga from 2.46 to 4.32 Å.", "transition": "(+2/0)", "above_the_valence_band_eV": {"HSE06": -0.43, "screened hybrid": 0.01, "r²SCAN+rVV10": -0.83}}]}, "formation_energy_eV_per_formula_unit": {"HSE06": -1.55, "r²SCAN+rVV10": -1.46, "rev-vdW-DF2": -1.28}}, "formation_energy_when_neutral_eV": {"from bcc Fe": {"HSE06": 2.02, "r²SCAN+rVV10": 2.14, "rev-vdW-DF2": 2.06}}, "energy_released_as_the_free_neutral_atom_joins_the_sheet_eV": {"HSE06": 1.31, "r²SCAN+rVV10": 2.75, "rev-vdW-DF2": 2.97}, "charge_with_the_Fermi_level_at_mid_gap": {"HSE06": "0", "screened hybrid": "0", "r²SCAN+rVV10": "0", "rev-vdW-DF2": "0"}, "charges_stable_within_the_gap": {"HSE06": [1, 0, -1], "screened hybrid": [1, 0, -1]}, "charge_transition_levels": [{"transition": "(+2/+1)", "from_the_vacuum_eV": {"HSE06": -7.11, "screened hybrid": -7.2, "r²SCAN+rVV10": -7.26, "rev-vdW-DF2": -7.14, "r²SCAN+rVV10 with spin–orbit coupling": -7.25}, "above_the_valence_band_eV": {"HSE06": -0.33, "screened hybrid": 0.14, "r²SCAN+rVV10": -0.76, "rev-vdW-DF2": -0.7, "r²SCAN+rVV10 with spin–orbit coupling": -0.76}, "below_the_conduction_band_eV": {"HSE06": 3.57, "screened hybrid": 4.15, "r²SCAN+rVV10": 3.57, "rev-vdW-DF2": 3.12, "r²SCAN+rVV10 with spin–orbit coupling": 3.57}, "notes_on_the_results": {"caution": ["In HSE06 and the screened hybrid the perfect sheet's own level for trapped holes is deeper than this one or within 0.2 eV of it, so in this step the defect holds them little better, if at all. At the charge +2, r²SCAN+rVV10 has another shape or spin than HSE06, and rev-vdW-DF2 starts from that."]}}, {"transition": "(+1/0)", "from_the_vacuum_eV": {"HSE06": -5.33, "screened hybrid": -5.43, "r²SCAN+rVV10": -5.7, "rev-vdW-DF2": -5.99, "r²SCAN+rVV10 with spin–orbit coupling": -5.7}, "above_the_valence_band_eV": {"HSE06": 1.45, "screened hybrid": 1.9, "r²SCAN+rVV10": 0.8, "rev-vdW-DF2": 0.46, "r²SCAN+rVV10 with spin–orbit coupling": 0.79}, "below_the_conduction_band_eV": {"HSE06": 1.79, "screened hybrid": 2.39, "r²SCAN+rVV10": 2.01, "rev-vdW-DF2": 1.97, "r²SCAN+rVV10 with spin–orbit coupling": 2.01}}, {"transition": "(0/-1)", "from_the_vacuum_eV": {"HSE06": -3.77, "screened hybrid": -3.8, "r²SCAN+rVV10": -4.05, "rev-vdW-DF2": -4.52, "r²SCAN+rVV10 with spin–orbit coupling": -4.05}, "above_the_valence_band_eV": {"HSE06": 3.0, "screened hybrid": 3.54, "r²SCAN+rVV10": 2.44, "rev-vdW-DF2": 1.92, "r²SCAN+rVV10 with spin–orbit coupling": 2.44}, "below_the_conduction_band_eV": {"HSE06": 0.24, "screened hybrid": 0.76, "r²SCAN+rVV10": 0.37, "rev-vdW-DF2": 0.5, "r²SCAN+rVV10 with spin–orbit coupling": 0.37}}], "agreement_of_the_methods": "HSE06, r²SCAN+rVV10 and rev-vdW-DF2 agree on the sign of the formation energy from the elements, and span 0.12 eV, or 6% of the largest. HSE06, screened hybrid, r²SCAN+rVV10 and rev-vdW-DF2 agree on its charge at mid-gap. From the vacuum, the 4 functionals' (+2/+1) levels span 0.15 eV, or 5% of HSE06's gap. From the vacuum, the 4 functionals' (+1/0) levels span 0.66 eV, or 20% of HSE06's gap. From the vacuum, the 4 functionals' (0/-1) levels span 0.75 eV, or 23% of HSE06's gap.", "states": [{"charge": 2, "method": "HSE06", "net_spin_μB": 4, "structure": "One Fe lies in the sheet's middle plane, in line with a site of S along the normal, with 2 S at 2.25 Å and 6 Ga at 2.63 (×4) and 2.65 (×2) Å.", "largest_moments_μB": ["Fe 3.18", "S 0.15", "S 0.14", "Ga 0.05", "Ga 0.05", "Ga 0.05", "Ga 0.05"], "Bader_charges_e": ["Fe +0.67"], "one_electron_levels_in_the_gap_eV": {"HSE06": ["2.77 (×2): up, empty, 55% on Ga, 36% on S, 10% on Fe", "2.86: up, empty, 54% on Ga, 39% on S, 7% on Fe", "3.14: up, empty, 52% on S, 47% on Ga", "1.43: down, empty, 46% on Ga, 27% on Fe, 27% on S", "1.89: down, empty, 62% on Fe, 27% on S, 12% on Ga", "1.94 (×2): down, empty, 60% on Fe, 22% on S, 20% on Ga", "2.91: down, empty, 57% on Ga, 36% on S, 7% on Fe", "3.00: down, empty, 57% on Ga, 36% on S, 7% on Fe", "3.13: down, empty, 51% on S, 47% on Ga"], "r²SCAN+rVV10 with spin–orbit coupling": ["0.42: empty", "1.16 (×2): empty", "1.18: empty", "2.52 (×2): empty", "2.62 (×2): empty", "2.66: empty"]}, "charge_correction_eV": 3.14, "nearest_atoms": ["Fe 0.00 0.00 0.00", "S 0.02 0.01 2.24", "S 0.02 0.01 -2.25", "Ga 1.98 1.16 -1.30", "Ga -1.95 1.21 1.29", "Ga 1.98 1.16 1.30", "Ga -1.94 1.21 -1.31", "Ga 0.06 -2.30 1.30", "Ga 0.06 -2.30 -1.30"], "next_states_found": [{"higher_by_eV": {"HSE06": 0.25}, "net_spin_μB": 2, "structure": "One Fe lies 0.07 Å from the sheet's middle plane, in line with a site of S along the normal, with 2 S at 2.27 and 2.36 Å and 6 Ga at 2.54 (×3) and 2.59 (×3) Å."}, {"higher_by_eV": {"HSE06": 0.69}, "net_spin_μB": 4, "structure": "One Fe lies in the sheet's middle plane, in a hollow, with 2 S at 2.48 Å and 6 Ga at 2.50 (×4) and 2.90 (×2) Å."}]}, {"charge": 1, "method": "HSE06", "net_spin_μB": 3, "structure": "One Fe lies 0.12 Å from the sheet's middle plane, in line with a site of S along the normal, with 2 S at 2.36 and 2.56 Å and 6 Ga at 2.48 (×3) and 2.56 (×3) Å.", "largest_moments_μB": ["Fe 2.65"], "Bader_charges_e": ["Fe +0.30"], "one_electron_levels_in_the_gap_eV": {"HSE06": ["0.22: up, filled, 51% on S, 31% on Ga, 18% on Fe", "3.10 (×3): up, empty, 56% on Ga, 38% on S, 5% on Fe", "2.68 (×2): down, empty, 37% on Fe, 36% on Ga, 27% on S", "2.74: down, empty, 55% on Ga, 30% on S, 15% on Fe"], "r²SCAN+rVV10 with spin–orbit coupling": ["0.13 (×2): filled", "0.34: filled", "1.69 (×2): empty", "1.90: empty", "2.63 (×2): empty", "2.66: empty"]}, "charge_correction_eV": 0.79, "nearest_atoms": ["Fe 0.00 0.00 0.13", "S 0.00 0.00 2.49", "Ga 1.87 1.08 1.35", "Ga 0.00 -2.16 1.35", "Ga -1.88 1.08 1.34", "Ga 1.82 1.05 -1.32", "S 0.00 0.00 -2.43", "Ga 0.00 -2.11 -1.32", "Ga -1.83 1.05 -1.32"], "next_states_found": [{"higher_by_eV": {"HSE06": 0.53}, "net_spin_μB": 1, "structure": "One Fe lies in the sheet's middle plane, in line with a site of S along the normal, with 2 S at 2.44 Å and 6 Ga at 2.47 (×2) and 2.50 (×4) Å."}]}, {"charge": 0, "method": "HSE06", "net_spin_μB": 2, "structure": "One Fe lies in the sheet's middle plane, in line with a site of S along the normal, with 6 Ga at 2.41 (×4) and 2.43 (×2) Å and 2 S at 2.69 Å.", "largest_moments_μB": ["Fe 2.09"], "Bader_charges_e": ["Fe -0.05"], "one_electron_levels_in_the_gap_eV": {"HSE06": ["0.05 (×2): up, filled, 58% on S, 33% on Ga, 8% on Fe", "0.36: up, filled, 50% on S, 27% on Fe, 22% on Ga", "0.00: down, filled, 65% on S, 35% on Ga", "0.46: down, filled, 59% on Fe, 25% on S, 16% on Ga", "0.51: down, filled, 63% on Fe, 23% on S, 14% on Ga", "0.88: down, filled, 63% on Fe, 21% on Ga, 16% on S", "3.03: down, empty, 50% on Ga, 30% on S, 21% on Fe"], "r²SCAN+rVV10 with spin–orbit coupling": ["0.07: filled", "0.25: filled", "0.48: filled", "0.61: filled", "0.66: filled", "0.96: filled", "2.28: empty", "2.75: empty"]}, "nearest_atoms": ["Fe 0.00 0.00 0.00", "Ga 0.10 -1.96 1.39", "Ga 0.10 -1.96 -1.39", "Ga -1.65 1.08 1.38", "Ga -1.65 1.08 -1.38", "Ga 1.75 1.03 -1.33", "Ga 1.76 1.03 1.33", "S 0.07 0.05 2.68", "S 0.06 0.05 -2.69"]}, {"charge": -1, "method": "HSE06", "net_spin_μB": 1, "structure": "One Fe lies in the sheet's middle plane, in line with a site of S along the normal, with 6 Ga at 2.36 Å and 2 S at 2.70 Å.", "largest_moments_μB": ["Fe 1.72", "Ga -0.06", "Ga -0.06", "Ga -0.06", "Ga -0.06", "Ga -0.06", "Ga -0.06"], "Bader_charges_e": ["Fe -0.27"], "one_electron_levels_in_the_gap_eV": {"HSE06": ["0.38 (×2): up, filled, 36% on S, 35% on Fe, 28% on Ga", "0.63: up, filled, 46% on S, 33% on Fe, 22% on Ga", "0.06 (×2): down, filled, 64% on S, 35% on Ga", "0.90 (×2): down, filled, 58% on Fe, 25% on S, 17% on Ga", "1.90 (×2): down, filled, 51% on Fe, 31% on Ga, 18% on S"], "r²SCAN+rVV10 with spin–orbit coupling": ["0.05 (×4): filled", "0.40: filled", "0.45: filled", "0.85: filled", "0.91 (×2): filled", "0.96: filled", "1.10: filled", "1.76: filled", "1.80: filled"]}, "charge_correction_eV": 0.78, "nearest_atoms": ["Fe 0.00 0.00 0.00", "Ga -1.69 0.97 1.33", "Ga 0.00 -1.95 -1.33", "Ga 1.69 0.97 1.33", "Ga 1.68 0.98 -1.33", "Ga 0.00 -1.95 1.33", "Ga -1.68 0.98 -1.34", "S 0.00 0.00 -2.70", "S 0.00 0.00 2.70"], "next_states_found": [{"higher_by_eV": {"HSE06": 0.4}, "net_spin_μB": 3, "structure": "One Fe lies 0.06 Å from the sheet's middle plane, in line with a site of S along the normal, with 6 Ga at 2.39 (×3), 2.41 (×2) and 2.54 Å and 1 S at 2.55 Å."}]}], "lowest_neutral_shapes_of_the_search": [{"method": "r²SCAN+rVV10, roughly, in the small cell", "above_the_lowest_eV": 0.0, "net_spin_μB": 2, "structure": "One Fe lies in the sheet's middle plane, in line with a site of S along the normal, with 6 Ga at 2.40 Å and 2 S at 2.67 Å."}, {"method": "r²SCAN+rVV10, roughly, in the small cell", "above_the_lowest_eV": 0.37, "net_spin_μB": 2, "structure": "One Fe lies in the sheet's middle plane, in line with a site of S along the normal, with 2 S at 2.30 Å and 6 Ga at 2.34 (×2), 2.59 (×2) and 2.63 (×2) Å."}, {"method": "r²SCAN+rVV10, roughly, in the small cell", "above_the_lowest_eV": 0.43, "net_spin_μB": 2, "structure": "One Fe lies 0.44 Å from the sheet's middle plane, in line with a site of S along the normal, with 1 S at 2.24 Å and 6 Ga at 2.33 (×3) and 2.51 (×3) Å."}, {"method": "r²SCAN+rVV10, roughly, in the small cell", "above_the_lowest_eV": 1.11, "net_spin_μB": 2, "structure": "One Fe lies 0.50 Å from the sheet's middle plane, in a hollow, with 6 Ga at 2.33 (×3) and 2.55 (×3) Å and 2 S at 2.84 Å."}], "run_times": ["r²SCAN+rVV10 single point in our DFT code (48 atoms): 14 s on 4 vCPUs (AMD EPYC).", "r²SCAN+rVV10 rough relaxations of the search, up to eight in turn, in our DFT code, 21 runs (49 atoms): 95 to 1,755 s each on 4 vCPUs (AMD EPYC 9755).", "relaxations with a learned potential, and not DFT (49 atoms): 9 s on one shared H100.", "r²SCAN+rVV10 single point in our DFT code, 6 runs (144 to 145 atoms): 40 to 330 s each on 16 vCPUs (AMD EPYC, AMD EPYC 9755, Intel Xeon 6975P-C).", "r²SCAN+rVV10 relaxation in our DFT code, 16 runs (145 atoms): 183 to 1,085 s each on 16 vCPUs (AMD EPYC 9755, Intel Xeon 6975P-C, Intel Xeon Platinum 8375C).", "HSE06 single point in our DFT code (144 atoms): 14 s on one H200.", "HSE06 relaxation in our DFT code, 20 runs (145 atoms): 17 to 76 s each on one H100.", "HSE06 search for a lower electronic state in our DFT code, 4 runs (145 atoms): 51 to 104 s each on one H100.", "r²SCAN+rVV10 search for a lower electronic state in our DFT code, 4 runs (145 atoms): 693 to 949 s each on 16 vCPUs (AMD EPYC 9755).", "screened hybrid single point in our DFT code (144 atoms): 36 s on one H200.", "screened hybrid single point with a search for a lower electronic state in our DFT code, 4 runs (145 atoms): 184 to 249 s each on one H100.", "rev-vdW-DF2 single point in our DFT code (144 atoms): 43 s on 16 vCPUs (AMD EPYC).", "rev-vdW-DF2 relaxation with a search for a lower electronic state in our DFT code, 4 runs (145 atoms): 409 to 576 s each on 16 vCPUs (AMD EPYC 9755).", "r²SCAN+rVV10 spin–orbit single point in our DFT code (144 atoms): 14 s on one H200.", "r²SCAN+rVV10 spin–orbit single point with a search for a lower electronic state in our DFT code, 4 runs (145 atoms): 55 to 92 s each on one H100."]}